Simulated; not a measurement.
{"formula": "Mo11Cr5", "space_group": "Pm", "property": "electric field gradients and quadrupole couplings", "method": {"name": "r²SCAN", "program": "dft", "known_error": "In our tests on 74 crystals, none a known magnet or with a U, 83 quadrupole couplings lay typically 10% from the measured ones, but small ones can be far off, and in four salts with nearly degenerate d orbitals Fe's Mössbauer splittings were mostly 1.6 to 3 times too large."}, "notes": ["The gradients are for atoms at rest. Vzz is the tensor's principal value of largest size. A coupling is the size of eQVzz/h, for the isotope's tabulated quadrupole moment Q (Stone, IAEA, INDC(NDS)-0833, 2021). A site's number counts its element's sites in the structure's order.", "The gradients are those of the magnetic state, whose order, uneven filling of the orbitals or slight distortion can give a site a gradient or an asymmetry that the structure's symmetry forbids. Where it makes a site's atoms differ, the largest is given. An NQR line leaves out the hyperfine field of that order, which would split it.", "The remaining notes are on the crystal's structure and ground state.", "r²SCAN puts the magnetic metals Cr, Fe and Co too low in energy beside many of their compounds, so one that has been made can seem unstable, most of all where that element is among its competing phases.", "A non-collinear magnetic order, of which none was calculated, may be lower.", "r²SCAN can give a metal moments that are too large, or that the real one lacks, and can choose the wrong order."], "values": {"sites": {"Mo1": {"Vzz_1e21_V_per_m2": 2.37, "asymmetry": 0.34, "isotope": "95Mo", "quadrupole_coupling_size_MHz": 1.26, "highest_NQR_line_MHz": 0.371}, "Mo2": {"Vzz_1e21_V_per_m2": -2.53, "asymmetry": 0.07, "isotope": "95Mo", "quadrupole_coupling_size_MHz": 1.34, "highest_NQR_line_MHz": 0.403}, "Mo3": {"Vzz_1e21_V_per_m2": 2.81, "asymmetry": 0.05, "isotope": "95Mo", "quadrupole_coupling_size_MHz": 1.49, "highest_NQR_line_MHz": 0.448}, "Mo4": {"Vzz_1e21_V_per_m2": -2.57, "asymmetry": 0.05, "isotope": "95Mo", "quadrupole_coupling_size_MHz": 1.37, "highest_NQR_line_MHz": 0.41}, "Mo5": {"Vzz_1e21_V_per_m2": 2.49, "asymmetry": 0.0, "isotope": "95Mo", "quadrupole_coupling_size_MHz": 1.32, "highest_NQR_line_MHz": 0.397}, "Mo6": {"Vzz_1e21_V_per_m2": 2.69, "asymmetry": 0.28, "isotope": "95Mo", "quadrupole_coupling_size_MHz": 1.43, "highest_NQR_line_MHz": 0.423}, "Mo7": {"Vzz_1e21_V_per_m2": 1.49, "asymmetry": 0.76, "isotope": "95Mo", "quadrupole_coupling_size_MHz": 0.795, "highest_NQR_line_MHz": 0.219}, "Mo8": {"Vzz_1e21_V_per_m2": 2.84, "asymmetry": 0.03, "isotope": "95Mo", "quadrupole_coupling_size_MHz": 1.51, "highest_NQR_line_MHz": 0.453}, "Cr1": {"Vzz_1e21_V_per_m2": 0.51, "asymmetry": 0.75, "Vzz_axis": "at 36° to its shortest bond (to Cr)", "isotope": "53Cr", "quadrupole_coupling_size_MHz": 1.84, "highest_NQR_line_MHz": 1.0}, "Cr2": {"Vzz_1e21_V_per_m2": 1.65, "asymmetry": 0.08, "Vzz_axis": "at 47° to its shortest bond (to Cr)", "isotope": "53Cr", "quadrupole_coupling_size_MHz": 5.99, "highest_NQR_line_MHz": 3.0}, "Cr3": {"Vzz_1e21_V_per_m2": 1.59, "asymmetry": 0.06, "Vzz_axis": "at 49° to its shortest bond (to Cr)", "isotope": "53Cr", "quadrupole_coupling_size_MHz": 5.78, "highest_NQR_line_MHz": 2.89}, "Cr4": {"Vzz_1e21_V_per_m2": 1.7, "asymmetry": 0.14, "Vzz_axis": "at 51° to its shortest bond (to Cr)", "isotope": "53Cr", "quadrupole_coupling_size_MHz": 6.15, "highest_NQR_line_MHz": 3.08}}}, "structure": {"cell": {"a": 6.179, "b": 6.19, "c": 6.186, "beta": 90.02}, "sites": [["Mo", "1a", 0, 0, 0], ["Mo", "1a", 0, 0, 0.5012], ["Mo", "1a", 0.4986, 0, 1.0001], ["Mo", "1b", 0.4979, 0.5, 0.5011], ["Mo", "1b", 0.4965, 0.5, 1], ["Mo", "2c", 0.2474, 0.2508, 0.2514], ["Mo", "2c", 0.749, 0.2507, 0.2513], ["Mo", "2c", 0.7495, 0.2507, 0.7504], ["Cr", "1a", 0.4977, 0, 0.5022], ["Cr", "1b", 0.9982, 0.5, 1.0003], ["Cr", "1b", 0.9998, 0.5, 0.5038], ["Cr", "2c", 0.2472, 0.2519, 0.7501]], "relaxed_in": "r²SCAN", "starting_structure": "a calculated one from the Alexandria database"}, "ground_state": {"method": "r²SCAN", "program": "dft", "energy_above_hull_meV_per_atom": 119, "magnetic_order": "ferrimagnetic"}, "notes_on_the_results": {"notes": ["By Löwdin's projections, Cr2's d orbitals hold 5.05 electrons, and dxy + dx²−y² − (dxz + dyz)/2 − dz² is +0.05, with z along the axis of Vzz; Cr3's d orbitals hold 5.05 electrons, and dxy + dx²−y² − (dxz + dyz)/2 − dz² is +0.06, with z along the axis of Vzz; Cr4's d orbitals hold 5.03 electrons, and dxy + dx²−y² − (dxz + dyz)/2 − dz² is +0.05, with z along the axis of Vzz. These counts move charge from anions to cations, so they compare only between sites with like neighbours, and to about 0.03 electron. A positive imbalance makes Vzz more positive, but uneven p orbitals, which aren't counted, often outweigh it.", "At Mo1, Mo2, Mo3, Mo4, Mo5, Mo6, Mo7 and Mo8, a coarser mesh of k-points may change the gradient by up to a quarter, or by 0.04 × 10²¹ V/m² where it is small."]}, "run_times": {"this_property": ["r²SCAN single point with electric field gradients, 2 runs (16 atoms, spin-polarised): 4.8 min (360 k-points) and 7.4 min (880 k-points) on 16 vCPUs (Intel Xeon).", "r²SCAN single point (16 atoms, 360 k-points, spin-polarised): 6.2 min on 16 vCPUs (Intel Xeon).", "Together these used 4.9 vCPU-hours."]}}